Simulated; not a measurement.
{"formula": "SnP2O6", "space_group": "Cc", "property": "phonon spectrum", "method": {"name": "harmonic phonons by finite displacements in r²SCAN", "program": "The DFT code for the forces and phonopy 4.13 for the interpolation, with our own scripts for the force constants and sums", "known_error": "In our tests of r²SCAN on insulators without moments, the highest optical frequency at Γ, without any longitudinal shift, was typically 1.3% from the measured one (91 crystals) and the entropy at 298 K 1.2% (62), with nine in ten within about 6 and 4%, but one soft polar mode was 30% too low."}, "notes": ["The force constants are from frozen waves at 6 distinct wavevectors, on a superlattice that is at least 13 Å across.", "The LO–TO splitting is from Born charges and ε∞ found by perturbation theory with r²SCAN.", "The optical frequencies at Γ are without the shift of the longitudinal modes.", "The sums over the modes are given whether or not the crystal survives to each temperature, and leave out anharmonicity and thermal expansion.", "An instability between the calculated wavevectors could be missed, as could a weak one to a uniform strain.", "The Debye temperature is that of a Debye spectrum with the same mean frequency, and can lie far from the usual one, which rests on the sound waves.", "Wavevectors q are in the reciprocal axes of the conventional cell.", "The values leave out spin–orbit coupling.", "The remaining notes are on the crystal's structure and ground state.", "The gap in r²SCAN is typically 20 to 30% too narrow, by our tests."], "caution": "Some of these results are doubtful; see the notes after them.", "values": {"has_imaginary_modes": false, "highest_frequency_cm-1": 1331, "optical_frequencies_at_gamma_cm-1": [45, 53, 58, 78, 93, 97, 116, 118, 131, 149, 162, 168, 178, 197, 211, 220, 257, 281, 287, 315, 327, 351, 384, 386, 410, 431, 431, 470, 470, 506, 508, 535, 551, 566, 574, 681, 718, 745, 768, 891, 981, 1006, 1044, 1068, 1107, 1132, 1165, 1185, 1223, 1249, 1252], "highest_longitudinal_frequency_at_gamma_cm-1": 1330, "frequencies_at_zone_boundary_cm-1": {"q = (1, 0, 0)": [21, 32, 36, 36, 52, 61, 83, 110, 120, 128, 135, 137, 139, 148, 162, 172, 182, 214, 217, 265, 275, 277, 324, 327, 351, 383, 398, 416, 430, 436, 470, 477, 509, 512, 532, 551, 572, 573, 686, 714, 740, 769, 892, 984, 1030, 1058, 1072, 1122, 1136, 1168, 1189, 1249, 1252, 1274], "q = (1/2, 1/2, 0)": [26, 38, 47, 65, 69, 72, 97, 107, 117, 121, 142, 148, 157, 164, 174, 175, 191, 194, 209, 265, 273, 288, 327, 338, 363, 386, 396, 412, 433, 435, 471, 473, 509, 512, 528, 550, 570, 577, 685, 715, 745, 769, 892, 990, 1002, 1052, 1067, 1113, 1122, 1164, 1200, 1208, 1290, 1322], "q = (1/2, 1/2, 1/2)": [30, 39, 42, 56, 73, 81, 92, 101, 119, 127, 137, 145, 157, 163, 170, 177, 191, 199, 225, 230, 274, 290, 333, 357, 364, 370, 393, 400, 440, 445, 473, 481, 500, 504, 553, 557, 563, 568, 691, 700, 758, 767, 928, 937, 1035, 1046, 1079, 1087, 1148, 1155, 1187, 1215, 1301, 1304], "q = (0, 0, 1/2)": [34, 34, 38, 38, 64, 64, 81, 81, 111, 111, 123, 123, 149, 149, 180, 180, 205, 205, 243, 243, 277, 277, 326, 326, 371, 371, 390, 390, 440, 440, 475, 475, 508, 508, 561, 561, 567, 567, 696, 696, 759, 759, 949, 949, 1034, 1034, 1082, 1082, 1161, 1161, 1226, 1226, 1254, 1254], "q = (1, 0, 1/2)": [35, 35, 51, 51, 70, 70, 90, 90, 112, 112, 140, 140, 143, 143, 160, 160, 194, 194, 234, 234, 286, 286, 325, 325, 361, 361, 407, 407, 441, 441, 479, 479, 506, 506, 555, 555, 564, 564, 697, 697, 763, 763, 934, 934, 1053, 1053, 1093, 1093, 1151, 1151, 1227, 1227, 1251, 1251]}, "dispersion_cm-1": {"(ζ, 0, 0)": {"ζ = 0": [0, 0, 0, 45, 53, 58, 78, 96, 98, 116, 126, 131, 149, 167, 172, 178, 199, 212, 220, 257, 281, 288, 315, 329, 351, 384, 388, 410, 431, 431, 470, 472, 506, 515, 535, 551, 572, 574, 687, 718, 745, 770, 892, 981, 1006, 1058, 1079, 1107, 1132, 1168, 1223, 1249, 1250, 1274], "ζ = 1/2*": [21, 22, 35, 49, 51, 56, 80, 95, 111, 120, 121, 129, 148, 163, 171, 171, 190, 214, 222, 255, 282, 284, 320, 327, 351, 384, 393, 412, 431, 434, 471, 473, 507, 513, 534, 551, 573, 574, 686, 715, 743, 770, 892, 982, 1018, 1058, 1075, 1113, 1133, 1169, 1209, 1249, 1251, 1274], "ζ = 1": [21, 32, 36, 36, 52, 61, 83, 110, 120, 128, 135, 137, 139, 148, 162, 172, 182, 214, 217, 265, 275, 277, 324, 327, 351, 383, 398, 416, 430, 436, 470, 477, 509, 512, 532, 551, 572, 573, 686, 714, 740, 769, 892, 984, 1030, 1058, 1072, 1122, 1136, 1168, 1189, 1249, 1252, 1274]}, "(0, ζ, 0)": {"ζ = 0": [0, 0, 0, 45, 53, 58, 79, 93, 97, 118, 129, 147, 162, 168, 176, 191, 197, 211, 221, 271, 281, 287, 319, 327, 351, 384, 386, 410, 431, 435, 470, 471, 508, 516, 537, 551, 566, 582, 681, 718, 748, 768, 891, 997, 1016, 1044, 1068, 1112, 1133, 1165, 1185, 1224, 1252, 1330], "ζ = 1/2*": [30, 45, 49, 61, 71, 75, 86, 103, 116, 128, 143, 150, 155, 166, 173, 179, 190, 198, 209, 264, 270, 286, 328, 338, 364, 387, 395, 411, 434, 435, 471, 473, 509, 514, 528, 550, 571, 576, 684, 715, 744, 770, 891, 993, 1002, 1052, 1067, 1116, 1122, 1164, 1188, 1215, 1291, 1323], "ζ = 1": [21, 32, 36, 36, 52, 61, 83, 110, 120, 128, 135, 137, 139, 148, 162, 172, 182, 214, 217, 265, 275, 277, 324, 327, 351, 383, 398, 416, 430, 436, 470, 477, 509, 512, 532, 551, 572, 573, 686, 714, 740, 769, 892, 984, 1030, 1058, 1072, 1122, 1136, 1168, 1189, 1249, 1252, 1274]}, "(0, 0, ζ)": {"ζ = 0": [0, 0, 0, 45, 53, 58, 78, 95, 97, 116, 120, 131, 149, 165, 171, 178, 197, 215, 220, 257, 281, 287, 315, 329, 356, 384, 386, 410, 431, 436, 470, 491, 506, 512, 535, 564, 567, 574, 685, 718, 745, 770, 934, 981, 1006, 1045, 1068, 1107, 1132, 1174, 1223, 1228, 1249, 1258], "ζ = 1/4*": [19, 23, 38, 45, 47, 65, 76, 87, 107, 115, 121, 128, 149, 155, 178, 178, 198, 216, 222, 259, 276, 283, 319, 330, 360, 381, 387, 400, 437, 438, 473, 483, 502, 515, 548, 559, 571, 571, 687, 710, 750, 767, 938, 967, 1019, 1043, 1071, 1097, 1144, 1171, 1224, 1228, 1251, 1257], "ζ = 1/2": [34, 34, 38, 38, 64, 64, 81, 81, 111, 111, 123, 123, 149, 149, 180, 180, 205, 205, 243, 243, 277, 277, 326, 326, 371, 371, 390, 390, 440, 440, 475, 475, 508, 508, 561, 561, 567, 567, 696, 696, 759, 759, 949, 949, 1034, 1034, 1082, 1082, 1161, 1161, 1226, 1226, 1254, 1254]}}, "density_of_states": {"bin_width_cm-1": 100, "percent_of_modes": [14, 19, 8, 9, 9, 11, 2, 5, 1, 3, 6, 6, 5, 1]}, "mean_frequency_cm-1": 494, "mean_frequency_by_element_cm-1": {"Sn": 112, "P": 635, "O": 511}, "debye_temperature_of_the_mean_frequency_K": 948, "widest_gap_cm-1": 115, "branch_groups": [{"branches": 22, "range_cm-1": [0, 290], "kinetic_energy_percent": {"O": 60, "Sn": 26, "P": 14}}, {"branches": 6, "range_cm-1": [315, 416], "kinetic_energy_percent": {"O": 87, "P": 11}}, {"branches": 2, "range_cm-1": [430, 445], "kinetic_energy_percent": {"O": 82, "P": 18}}, {"branches": 4, "range_cm-1": [470, 517], "kinetic_energy_percent": {"O": 68, "P": 32}}, {"branches": 4, "range_cm-1": [527, 582], "kinetic_energy_percent": {"O": 69, "P": 31}}, {"branches": 2, "range_cm-1": [681, 718], "kinetic_energy_percent": {"O": 61, "P": 39}}, {"branches": 2, "range_cm-1": [740, 776], "kinetic_energy_percent": {"P": 61, "O": 39}}, {"branches": 4, "range_cm-1": [891, 1059], "kinetic_energy_percent": {"O": 80, "P": 20}}, {"branches": 8, "range_cm-1": [1067, 1331], "kinetic_energy_percent": {"O": 66, "P": 34}}], "zero_point_energy_meV_per_atom": 91.9, "vibrational_free_energy_meV_per_atom": {"50 K": 91, "100 K": 89, "200 K": 78, "298 K": 61, "600 K": -23, "1000 K": -186}, "vibrational_entropy_J_per_K_mol_atoms": {"50 K": 2.9, "100 K": 6.9, "200 K": 14.0, "298 K": 19.8, "600 K": 33.0, "1000 K": 44.5}, "isochoric_heat_capacity_J_per_K_mol_atoms": {"50 K": 4.1, "100 K": 7.8, "200 K": 12.9, "298 K": 16.2, "600 K": 21.3, "1000 K": 23.4}, "isochoric_specific_heat_at_298_K_J_per_g_K": 0.527, "mean_on_site_force_constant_N_per_m": {"Sn": 140, "P": 1023, "O": 377}, "rms_displacement_along_one_axis_at_298_K_Å": null, "rms_displacement_along_one_axis_at_0_K_Å": null, "rms_displacement_by_axis_at_298_K_Å": null}, "structure": {"cell": {"a": 12.898, "b": 6.93, "c": 8.568, "beta": 126.88}, "sites": [["Sn", "4a", 0, 0.1336, 0], ["P", "4a", 0.0762, 0.3701, 0.6307], ["P", "4a", 0.2125, 0.3552, 0.4517], ["O", "4a", 0.0268, 0.1739, 0.6203], ["O", "4a", 0.1335, 0.1961, 0.3103], ["O", "4a", 0.1542, 0.4387, 0.8542], ["O", "4a", 0.1994, 0.3562, 0.6237], ["O", "4a", 0.3547, 0.3541, 0.5487], ["O", "4a", 0.4867, 0.0241, 0.4964]], "relaxed_in": "r²SCAN", "starting_structure": "a calculated one from the Open Quantum Materials Database"}, "ground_state": {"method": "r²SCAN", "program": "dft", "energy_above_hull_meV_per_atom": 27, "magnetic_order": "none"}, "notes_on_the_results": {"notes": ["No mode is imaginary at the wavevectors that were calculated. Between them the interpolation dips to 7i cm⁻¹ in a few modes, which is probably its own error. Calculated directly at q = (1/4, 0, −1/4), where it gave 7i, the lowest mode is 14 cm⁻¹.", "The zone's boundary is listed only where a wave doubles the cell. The softest mode there has 44% of its kinetic energy on Sn, 36% on O and 20% on P. O moves furthest.", "The displacements are unsettled and may be far off, and the sums at 50 to 200 K are less sure than the rest, since they rest on the longest waves, which the interpolation makes too soft.", "The dispersion's lines are in the reciprocal axes of the conventional cell, and run from Γ up to the wave that doubles the primitive cell. A point with * is interpolated, which is least sure for the lowest branches, and can make a real mode imaginary. At ζ = 0 the longitudinal modes have their shift for that direction. Here the interpolation may well make the lowest modes too soft.", "The remaining notes are on the crystal's structure and ground state.", "Another structure of this formula, one from the Materials Project in space group Pbca, lies 12 meV per atom below the crystal."]}, "run_times": {"this_property": ["r²SCAN single point, 56 runs (18 atoms): from 9 s to 31 s (both of those: 32 k-points) on 4 vCPUs, summing to 17 min.", "r²SCAN single point, 217 runs: from 6 s (36 atoms, 16 k-points) to 3.4 min (144 atoms, 8 k-points) on 16 vCPUs, summing to 89 min.", "r²SCAN DFPT permittivity and Born charges with their ground state (18 atoms, 36 k-points, further k-points of its own for the field's response): 9 s on 16 vCPUs (AMD EPYC).", "phonopy, phonon spectrum and thermal properties from given force constants (18 atoms): 8 s on 4 vCPUs (AMD EPYC).", "phonopy, phonon density of states from given force constants (18 atoms): 5 s on 4 vCPUs (AMD EPYC).", "phonopy, phonon dispersion from given force constants (18 atoms): 2 s on 4 vCPUs (AMD EPYC).", "Together these used 25 vCPU-hours."]}}